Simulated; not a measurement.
{"formula": "Cu2HgSiSeS3", "space_group": "Cm", "property": "Bader charges", "method": {"name": "r²SCAN, with Bader's analysis of the density", "program": "our DFT code", "known_error": "In our tests on over 100 crystals, our DFT code's and VASP's mean charges of an element differed by 0.01 e in the median, and by about 0.3 e at most, in perchlorates, where our DFT code's match a calculation with all the electrons."}, "notes": ["A Bader charge is not an oxidation state: in a salt it's usually smaller, and in an alloy it also counts how the atoms share the space.", "Our own script averages the atoms' charges, and gives any maximum of the density on a bond between two like atoms of a non-metal or metalloid to those atoms.", "The values leave out spin–orbit coupling.", "The remaining notes are on the crystal's structure and ground state.", "r²SCAN puts Cu's and Ag's filled d levels too high, so such a compound's gap is typically 0.6 to 1.1 eV too narrow, and can close."], "values": {"mean_charges_e": {"Cu": 0.52, "Hg": 0.56, "Si": 2.5, "Se": -0.85, "S": -1.08}, "mean_basin_volumes_Å3": {"Cu": 14.1, "Hg": 23.8, "Si": 6.9, "Se": 27.6, "S": 24.5}}, "structure": {"cell": {"a": 7.843, "b": 7.824, "c": 6.486, "beta": 126.52}, "sites": [["Cu", "4b", 0, 0.2351, 0], ["Hg", "2a", 0.4928, 0, 0.4884], ["Si", "2a", 0.9786, 0, 0.477], ["Se", "2a", 0.3418, 0, 0.7571], ["S", "2a", 0.8974, 0, 0.7409], ["S", "4b", 0.358, 0.2831, 0.2236]], "relaxed_in": "r²SCAN", "starting_structure": "a calculated one from the Open Quantum Materials Database"}, "ground_state": {"method": "r²SCAN", "program": "our DFT code", "energy_above_hull_meV_per_atom": 30, "magnetic_order": "none"}, "run_times": {"this_property": ["Our DFT code, r²SCAN single point with Bader charges (8 atoms, 245 k-points): 14 s on 4 vCPUs (AMD EPYC)."]}}